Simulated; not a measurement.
{"formula": "CuAl", "space_group": "P2_1/m", "property": "optical response and colour of a metal", "method": {"name": "r²SCAN", "program": "dft", "known_error": "In our tests on 21 metals, its reflectance near 633 nm missed the measured one by 4 percentage points in the median, but by 19 to 28 in copper, TiN and AuAl₂, and in an earlier test by 38 in VN."}, "notes": ["The spectrum is that of independent particles, without local fields or spin–orbit coupling. The free electrons' damping isn't calculated, but taken as 0.1 eV. The transitions between bands are smeared by 0.1 eV, and their lifetimes, which would smooth peaks and dips, are left out.", "A reflectance is a flat surface's at normal incidence, and the colour is that of its mirror reflection in daylight. They and ε are means over polarisations. The film is free-standing and has that mean ε, and the sunlight is AM1.5G. The sphere is far smaller than the wavelength, and a value for a range is a mean over photon energy. The dip is the lowest clear local minimum from 390 to 750 nm, and its place is only rough.", "r²SCAN puts the filled d bands of Cu too high, so any transitions from them begin too low, in a true metal by some tenths of an eV.", "The lowest plasmon is taken as the first energy at which ε₁ rises through zero with an ε₂ under 2, or under 5 if that zero is sharp. The strongest peak of energy loss can lie far higher. Over 8 eV ε₁ often grazes zero, so the plasmon can be many eV wide, and another zero could have counted. Its energy hasn't been tested against measurement."], "caution": "The crystal's structure or ground state is in some doubt; see the notes after the results.", "structure": {"cell": {"a": 6.059, "b": 2.87, "c": 6.268, "beta": 96.06}, "sites": [["Cu", "2e", 0.1726, 0.25, 0.0291], ["Cu", "2e", 0.3191, 0.25, 0.4486], ["Al", "2e", 0.5101, 0.25, 0.8168], ["Al", "2e", 0.9071, 0.25, 0.3148]], "relaxed_in": "r²SCAN", "starting_structure": "a calculated one from the Alexandria database"}, "values": {"unscreened_plasma_energy_of_free_electrons_eV": 6.12, "least_unscreened_plasma_energy_over_polarisations_eV": 5.58, "polarisation_of_plasmon_and_onset": "in the direction in which the crystal conducts best", "lowest_plasmon_eV": 16.82, "interband_onset_eV": null, "reflectance_percent": {"450 nm": 69, "550 nm": 64, "633 nm": 62, "650 nm": 62}, "permittivity_at_633_nm": {"ε1": -2.8, "ε2": 30}, "dip_in_reflectance": {"wavelength_nm": 670, "reflectance_percent": 62}, "interband_ε2": {"0.5 eV": 49, "0.75 eV": 37, "1 eV": 41, "1.25 eV": 39, "1.5 eV": 32, "2 eV": 30, "3 eV": 19, "5 eV": 6.1}, "plasmonic_quality_−ε1/ε2_at_633_nm": 0.09, "colour_CIELAB": {"L*": 84, "a*": 0, "b*": -3, "C*": 3}, "sunlight_absorbed_by_an_opaque_piece_percent": 32, "daylight_through_a_10_nm_film_percent": 13, "width_of_hyperbolic_range_eV": 0.0, "absorption_of_a_small_sphere_in_water_um2_per_um3": {"400 to 700 nm": 9.0, "700 to 1350 nm": 4.0}, "mean_interband_ε2_from_800_to_2500_nm": 39}, "ground_state": {"method": "r²SCAN", "program": "dft", "energy_above_hull_meV_per_atom": 73, "magnetic_order": "none"}, "notes_on_the_results": {"notes": ["The free electrons' plasma energy is 6.12 eV (6.4 along c, 6.4 along b and 5.6 perpendicular to the bc plane). The plasmon is given for light polarised in the direction in which the crystal conducts best. That polarisation's ε₁ first rises through zero at 1.71 eV, but with an ε₂ of 25 that is too damped to count as a plasmon. The lowest zero that is sharp, or has little loss, is the plasmon at 16.82 eV.", "For light polarised in the direction in which the crystal conducts best, the ε₂ of the transitions between bands is already over 1 at 0.3 eV, the lowest energy that is looked at, so no onset is given. A clear window, in which it stays under 1 just above the plasmon, is looked for only where the plasmon lies under 5 eV.", "At 633 nm, by axis, ε is −15 + 31i along b, −0.54 + 28i at 37° from c and 7.2 + 32i at 31° from a. Depending on the polarisation, the reflectance runs from 58 to 70%, a contrast of 12 points.", "The absorption of a small sphere of it in water has no strong, clear peak between 0.5 and 5 eV, but rises to 82 μm² per μm³ by 5 eV. The sphere's plasmon needs ε₁ near −3.5 and a small ε₂.", "From 1.41 eV to 2.34 eV, ε₁ is negative for one polarisation and positive for another. But to count as hyperbolic it has to be larger in size than ε₂ in both, and no such range is 0.05 eV wide. Within that stretch it comes nearest at 1.72 eV, where ε is −16 + 38i along b and 8.9 + 26i at 33° from a.", "The remaining notes are on the crystal's structure and ground state.", "The crystal lies 73 meV per atom above another structure of this formula, a measured one (COD 9017528) in space group C2/m."]}, "run_times": {"this_property": ["r²SCAN single point with independent-particle optics (8 atoms, 560 k-points, 35 empty bands): 41 min on 4 vCPUs (AMD EPYC)."]}}